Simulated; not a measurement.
{"formula": "Rh3P2", "space_group": "P-4m2", "property": "electron–phonon coupling and superconductivity", "method": {"name": "An attempt at harmonic phonons and their coupling to the electrons by linear response in r²SCAN, without spin–orbit coupling", "program": "dft", "known_error": "In our tests, several metals that have been made had an imaginary phonon in PBEsol, and of the 48 that didn't, three had one in r²SCAN."}, "values": {"electron_phonon_coupling_lambda": null, "superconducting_temperature_K": null}, "structure": {"cell": {"a": 3.344, "c": 6.207}, "sites": [["Rh", "1a", 0, 0, 0], ["Rh", "2g", 0, 0.5, 0.3683], ["P", "2g", 0, 0.5, 0.7442]], "relaxed_in": "r²SCAN", "starting_structure": "a calculated one from the Materials Project"}, "ground_state": {"method": "r²SCAN", "program": "dft", "energy_above_hull_meV_per_atom": 67, "magnetic_order": "none"}, "notes_on_the_results": {"notes": ["No value is given. In r²SCAN it has an imaginary harmonic phonon, of 7.9i meV at q = (0.5, 0.5, 0.5) in the reciprocal axes of the cell that is given. The crystal may distort, or be held by its atoms' own motion, or the functional may be wrong. In that phonon, Rh has 74% of the atoms' mean square displacement and P 26%. That displacement is 100% in the plane of a and b. Of the mean square motion between Rh and its nearest neighbours (P), 5% is along the bonds and the rest across them."]}, "run_times": {"this_property": ["r²SCAN single point, 2 runs (5 atoms): 7 s (128 k-points) and 26 s (1,210 k-points) on 4 vCPUs (Intel Xeon).", "r²SCAN relaxation (5 atoms, 512 k-points, 2 steps): 16 s on 4 vCPUs (Intel Xeon).", "r²SCAN DFPT electron–phonon coupling with its ground state, Boltzmann resistivity and Eliashberg equations, stopped early after an imaginary phonon (5 atoms, 486 k-points, 18-point q-mesh): 4.2 min on 16 vCPUs (Intel Xeon).", "Together these used 70 vCPU-minutes."]}}